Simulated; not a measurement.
{"formula": "Ta2VRu", "space_group": "Fm-3m", "property": "Bader charges", "method": {"name": "r²SCAN, with Bader's analysis of the density", "program": "our DFT code", "known_error": "In our tests on over 100 crystals, our DFT code's and VASP's mean charges of an element differed by 0.01 e in the median, and by about 0.3 e at most, in perchlorates, where our DFT code's match a calculation with all the electrons."}, "notes": ["A Bader charge is not an oxidation state: in a salt it's usually smaller, and in an alloy it also counts how the atoms share the space.", "Our own script averages the atoms' charges, and gives any maximum of the density on a bond between two like atoms of a non-metal or metalloid to those atoms.", "Electrons between the atoms, as in an electride, count as an atom's unless the density has a maximum there.", "The values leave out spin–orbit coupling.", "The remaining notes are on the crystal's structure and ground state.", "r²SCAN can give a metal moments that are too large, or that the real one lacks, and can choose the wrong order."], "values": {"mean_charges_e": {"Ta": 0.65, "V": 0.37, "Ru": -1.67}, "mean_basin_volumes_Å3": {"Ta": 15.4, "V": 11.9, "Ru": 19.8}}, "structure": {"cell": {"a": 6.297}, "sites": [["Ta", "8c", 0.25, 0.25, 0.25], ["V", "4a", 0, 0, 0], ["Ru", "4b", 0.5, 0.5, 0.5]], "relaxed_in": "r²SCAN", "starting_structure": "a calculated one from the Materials Project"}, "ground_state": {"method": "r²SCAN", "program": "our DFT code", "energy_above_hull_meV_per_atom": 33, "magnetic_order": "ferromagnetic"}, "notes_on_the_results": {"notes": ["The remaining notes are on the crystal's structure and ground state.", "The crystal lies 33 meV per atom above another structure of this formula, one from OQMD in space group P4/mmm."]}, "run_times": {"this_property": ["Our DFT code, r²SCAN single point with Bader charges (4 atoms, 15×15×15 k-mesh, spin-polarised): 39 s on 4 vCPUs (AMD EPYC)."]}}